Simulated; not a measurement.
{"formula": "Rb8O3Cl2", "space_group": "C2/m", "property": "relaxed structure and formation energy", "method": {"name": "r²SCAN+rVV10", "program": "dft"}, "notes": ["A learned potential took the relaxation's first steps, and DFT finished it. No distortion of lower symmetry was looked for, except any that an order of spins or orbitals brings, so the crystal may be unstable against one.", "The hull is built from a list of measured and predicted phases of these elements, in the same method. Most of those were relaxed by a learned potential and then loosely by DFT, which in a few left the potential's cell as it was.", "A label such as Rb1 counts that element's sites, in the structure's order.", "The formation energy is relative to bcc Rb, O₂ molecules and Cl₂ molecules.", "Our list of phases has no other structure of this formula, so none was compared."], "caution": "Some of these results are doubtful; see the notes after them.", "values": {"formation_energy_eV_per_atom": -1.443, "energy_above_hull_meV_per_atom": 44, "cohesive_energy_eV_per_atom": 2.81, "band_gap_eV": 0.99, "gap_is_direct": false, "least_direct_gap_eV": 1.03, "density_g_per_cm3": 3.06, "volume_Å3_per_atom": 33.48, "magnetic_order": "none", "dimensions_of_bonding": 3, "is_polar": false, "nearest_neighbours_Å": {"Rb–O": 2.68, "Rb–Cl": 3.27}, "neighbours": {"Rb1": "3 O (1 at 2.77 and 2 at 2.83 Å) and 1 Cl at 3.40 Å [RbO₃Cl, with angles of 96, 97, 101 and 160°]", "Rb2": "2 O at 2.69 Å (97° apart) and 1 Cl at 3.31 Å [RbO₂Cl, with angles of 97 and 121°]", "Rb3": "2 O at 2.68 and 2.71 Å (101° apart) and 2 Cl at 3.27 and 3.35 Å [RbO₂Cl₂, with angles of 97 to 126°]", "O1": "6 Rb (4 at 2.68 and 2 at 2.77 Å)", "O2": "6 Rb (2 at 2.69, 2 at 2.71 and 2 at 2.83 Å)", "Cl": "6 Rb at 3.27 to 3.40 Å"}, "shortest_distances_of_other_pairs_Å": {"Rb–Rb": 3.56}, "lowest_mixture_of_other_formulas": [{"formula": "Rb3OCl", "space_group": "Pnma", "share_of_atoms": 0.769, "formation_energy_eV_per_atom": -1.596, "structure_is_from": "the Materials Project"}, {"formula": "Rb2O", "space_group": "Fm-3m", "share_of_atoms": 0.231, "formation_energy_eV_per_atom": -1.123, "structure_is_from": "the Materials Project"}], "energy_above_that_mixture_meV_per_atom": 44}, "structure": {"cell": {"a": 15.412, "b": 8.385, "c": 7.13, "beta": 109.17}, "sites": [["Rb", "4i", 0.095, 0, 0.4048], ["Rb", "4i", 0.3862, 0, 0.5108], ["Rb", "8j", 0.1011, 0.217, 0.8873], ["O", "2a", 0, 0, 0], ["O", "4h", 0, 0.2599, 0.5], ["Cl", "4i", 0.2747, 0, 0.8369]], "relaxed_in": "r²SCAN+rVV10", "before_relaxation": {"source": "a calculated one from the Alexandria database", "space_group": "C2/m", "cell": {"a": 15.862, "b": 8.617, "c": 7.307, "beta": 109.41}, "sites": [["Rb", "4i", 0.0932, 0, 0.4023], ["Rb", "4i", 0.3935, 0, 0.5322], ["Rb", "8j", 0.1008, 0.2154, 0.8852], ["O", "2a", 0, 0, 0], ["O", "4h", 0, 0.2594, 0.5], ["Cl", "4i", 0.2757, 0, 0.8413]]}}, "notes_on_the_results": {"notes": ["The relaxed crystal is itself among the listed phases, one from Alexandria.", "No moments survive from a start with parallel spins.", "The band gap is indirect, from the zone-boundary point k = (0.5, 0.5, 0) to Γ. The least direct gap lies at Γ. Here k is in the reciprocal axes of the conventional cell.", "At its size, the gap in r²SCAN+rVV10 is typically 20 to 40% too narrow, by our tests, and can be under half the real one."], "on_the_method": {"known_error": "On compounds with a large volume per atom in our tests, it missed measured formation enthalpies by 0.06 eV per atom and volumes by 1.7% on average. Its competing phases and elements may have used any of our builds. Put on one zero, their energies agreed within 0.13 meV per atom in nine of ten, but about one magnetic run in fifty ended in another state."}}, "run_times": {"relaxation_and_ground_state": ["The learned potential PET-MAD, first guess at the structure, which DFT may not use (13 atoms): 18 s on 4 vCPUs (AMD EPYC).", "r²SCAN+rVV10 single point (13 atoms, 24 k-points, spin-polarised): 18 s on 4 vCPUs (Intel Xeon).", "r²SCAN+rVV10 single point (13 atoms, 100 k-points): 11 s on 16 vCPUs (AMD EPYC).", "r²SCAN+rVV10 relaxation (13 atoms, 48 k-points, 5 steps): 16 s on 16 vCPUs (Intel Xeon).", "r²SCAN+rVV10 single point with band energies, 2 runs (13 atoms, 60 k-points): 10 s (bands at 116 k-points) and 14 s (bands at 14 k-points) on 16 vCPUs.", "Together these used 16 vCPU-minutes."]}}